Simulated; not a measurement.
{"formula": "C6H6LiNO4", "space_group": "P2_1/c", "property": "one free layer's structure and bands, and the energy to peel it off the crystal", "method": {"name": "r²SCAN+rVV10, with HSE06 for the gap that is marked so", "program": "dft", "known_error": "In our tests its exfoliation energies lay within the wide scatter of measurements for three crystals and 35% under the one measurement for a fourth, the gaps of 11 monolayers were on average a fifth narrower than tunnelling spectra give on a substrate (which itself narrows them), and the ionisation energies of three dichalcogenides were within 0.15 eV of the usual values on a substrate, so that with the narrow gaps their affinities came out 0.4 to 0.6 eV too large, while wide-gap BN's ionisation energy was 1.5 eV too small. Those tests were all without HSE06."}, "notes": ["The layers touch through hydrogen atoms and may be held by hydrogen bonds, which hold none of the crystals in our tests.", "The layer's values leave out spin–orbit coupling.", "The shortest contact between the crystal's layers is O–H.", "The layer was relaxed with about 14 Å of vacuum between its images, keeping its symmetry, and wasn't tested for distortions or unstable vibrations. Its cell is converged to about 0.3% by its stress, with any steps made between relaxations in fixed cells.", "The space group and the ground state are the bulk crystal's, as are the sizes of the errors in the later notes, though their warnings about the method hold for the layer too.", "The remaining notes are on the crystal's structure and ground state.", "The gap in r²SCAN+rVV10 is typically 20 to 30% too narrow, by our tests."], "caution": "Some of these results are doubtful; see the notes after them.", "values": {"exfoliation_energy_meV_per_Å2": 28.8, "exfoliation_energy_meV_per_atom": 31, "layer_band_gap_eV": 3.03, "layer_gap_is_direct": true, "layer_valence_top_at": "Γ", "layer_conduction_bottom_at": "Γ", "layer_band_gap_hse06_eV": 3.83, "layer_ionisation_energy_eV": 6.28, "layer_electron_affinity_eV": 3.25, "layer_magnetic_order": "none", "layer_thickness_between_outermost_nuclei_Å": 7.99, "layer_strain_when_freed_percent": {"least": -1.6, "greatest": 0.6}, "layer_spacing_in_the_crystal_Å": 8.54, "shortest_contact_between_layers_Å": 1.75}, "structure": {"free_layer": {"layer_group_in_its_standard_setting": "p2_1/b11", "cell": {"a": 7.737, "b": 9.985, "gamma": 90.0}, "columns": ["element", "x", "y", "height_Å"], "atoms": [["Li", 0.061, 0.398, -0.769], ["Li", 0.561, 0.102, -0.769], ["Li", 0.439, 0.898, 0.769], ["Li", 0.939, 0.602, 0.769], ["C", 0.1117, 0.8212, -3.104], ["C", 0.6117, 0.6788, -3.104], ["C", 0.0857, 0.0486, -2.526], ["C", 0.5857, 0.4514, -2.526], ["C", 0.4854, 0.7125, -2.199], ["C", 0.9854, 0.7875, -2.199], ["C", 0.4534, 0.4811, -1.655], ["C", 0.9534, 0.0189, -1.655], ["C", 0.4042, 0.6137, -1.441], ["C", 0.9042, 0.8863, -1.441], ["C", 0.2732, 0.6502, -0.395], ["C", 0.7732, 0.8498, -0.395], ["C", 0.2268, 0.1502, 0.395], ["C", 0.7268, 0.3498, 0.395], ["C", 0.0958, 0.1137, 1.441], ["C", 0.5958, 0.3863, 1.441], ["C", 0.0466, 0.9811, 1.655], ["C", 0.5466, 0.5189, 1.655], ["C", 0.0146, 0.2125, 2.199], ["C", 0.5146, 0.2875, 2.199], ["C", 0.4143, 0.5487, 2.526], ["C", 0.9143, 0.9514, 2.526], ["C", 0.3883, 0.3212, 3.104], ["C", 0.8883, 0.1788, 3.104], ["O", 0.2967, 0.9775, -3.993], ["O", 0.7967, 0.5226, -3.993], ["O", 0.0427, 0.3909, -2.709], ["O", 0.5427, 0.1091, -2.709], ["O", 0.2097, 0.2608, -0.174], ["O", 0.7097, 0.2392, -0.174], ["O", 0.1551, 0.5665, -0.149], ["O", 0.6551, 0.9335, -0.149], ["O", 0.3449, 0.0665, 0.149], ["O", 0.8449, 0.4335, 0.149], ["O", 0.2903, 0.7608, 0.174], ["O", 0.7903, 0.7392, 0.174], ["O", 0.4573, 0.8909, 2.709], ["O", 0.9573, 0.6091, 2.709], ["O", 0.2033, 0.4775, 3.993], ["O", 0.7033, 0.0226, 3.993], ["N", 0.1668, 0.9501, -3.223], ["N", 0.6668, 0.5499, -3.223], ["N", 0.3332, 0.4501, 3.223], ["N", 0.8332, 0.0499, 3.223], ["H", 0.1791, 0.7511, -3.739], ["H", 0.6791, 0.7489, -3.739], ["H", 0.1455, 0.4063, -3.227], ["H", 0.6454, 0.0937, -3.227], ["H", 0.4479, 0.065, -3.219], ["H", 0.9479, 0.435, -3.219], ["H", 0.1347, 0.1486, -2.692], ["H", 0.6347, 0.3514, -2.692], ["H", 0.4515, 0.817, -2.082], ["H", 0.9515, 0.683, -2.082], ["H", 0.3932, 0.3996, -1.107], ["H", 0.8932, 0.1004, -1.107], ["H", 0.1068, 0.8996, 1.107], ["H", 0.6068, 0.6004, 1.107], ["H", 0.0485, 0.317, 2.082], ["H", 0.5485, 0.183, 2.082], ["H", 0.3653, 0.6486, 2.692], ["H", 0.8653, 0.8514, 2.692], ["H", 0.0521, 0.565, 3.219], ["H", 0.5521, 0.935, 3.219], ["H", 0.3545, 0.9063, 3.227], ["H", 0.8546, 0.5937, 3.227], ["H", 0.3209, 0.2511, 3.739], ["H", 0.8209, 0.2489, 3.739]], "relaxed_in": "r²SCAN+rVV10"}, "bulk_crystal": {"cell": {"a": 8.541, "b": 9.93, "c": 7.865, "beta": 89.1}, "sites": [["Li", "4e", 0.0888, 0.1005, 0.0591], ["C", "4e", 0.0506, 0.6518, 0.772], ["C", "4e", 0.1701, 0.6086, 0.8992], ["C", "4e", 0.1883, 0.0268, 0.4401], ["C", "4e", 0.2618, 0.7024, 0.9841], ["C", "4e", 0.2903, 0.0648, 0.5645], ["C", "4e", 0.367, 0.6607, 0.1042], ["O", "4e", 0.0116, 0.2355, 0.2064], ["O", "4e", 0.0201, 0.571, 0.6532], ["O", "4e", 0.3139, 0.1107, 0.0375], ["O", "4e", 0.4735, 0.012, 0.7635], ["N", "4e", 0.3778, 0.5283, 0.1453], ["H", "4e", 0.1204, 0.1044, 0.3779], ["H", "4e", 0.2509, 0.6908, 0.4584], ["H", "4e", 0.3079, 0.168, 0.6039], ["H", "4e", 0.3669, 0.0817, 0.9319], ["H", "4e", 0.383, 0.077, 0.1262], ["H", "4e", 0.4427, 0.7276, 0.1739]], "relaxed_in": "r²SCAN+rVV10", "starting_structure": "a measured one from the Crystallography Open Database"}}, "ground_state": {"method": "r²SCAN+rVV10", "program": "dft", "energy_above_hull_meV_per_atom": 256, "magnetic_order": "none"}, "notes_on_the_results": {"notes": ["Where the edges lie is less sure than the gap, since other valleys may come close.", "In HSE06, by the DFT code, at the same positions and without spin–orbit coupling, the layer's gap is 3.83 eV, direct or nearly so. The crystal's gap in HSE06 is 3.82 eV."]}, "run_times": {"this_property": ["r²SCAN+rVV10 single point, 14 runs (72 atoms): from 12 s to 24 s (both of those: 36 k-points) on 16 vCPUs (AMD EPYC), summing to 3.9 min.", "r²SCAN+rVV10 relaxation in a fixed cell, 7 runs (72 atoms): from 21 s (36 k-points, 9 steps) to 55 s (36 k-points, 10 steps) on 16 vCPUs (AMD EPYC), summing to 4.6 min.", "r²SCAN+rVV10 single point with band energies, 2 runs (72 atoms, 9 k-points, cell with vacuum): 27 s (bands at 12 k-points) and 45 s (bands at 39 k-points) on 16 vCPUs (AMD EPYC).", "HSE06 single point with band energies, 2 runs (72 atoms): 35 s (16 k-points, bands at 2 k-points) and 43 s (4 k-points, bands at 1 k-point, cell with vacuum) on 32 vCPUs (AMD EPYC).", "Together these used 3.3 vCPU-hours."]}}